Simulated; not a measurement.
{"formula": "Cu3VS4", "space_group": "P-43m", "property": "the electronic and static permittivities, Born charges and optical vibrations at Γ", "method": {"name": "the dielectric response, starting from the crystal as relaxed in r²SCAN0", "program": "our DFT code", "run_in": "r²SCAN0", "as_run": ["Our DFT code calculated the response to a field and the vibrations at Γ by perturbation theory in r²SCAN0, for the relaxed crystal. The force constants come from a coarser k-mesh than usual, and are corrected by the change that r²SCAN shows between the two."], "by_quantity": ["birefringence: r²SCAN0, of the electrons alone, at long wavelengths; in size", "refractive index: r²SCAN0, of the electrons alone, at long wavelengths"], "in_general": "Perturbation theory gives the electronic permittivity and, except in most magnets, the Born charges. Where it can't take the ground state's functional, another stands in. Harmonic vibrations give the ions' part. Against measurements, r²SCAN's electronic permittivity was typically 5% off (HSE06's 2%), at worst 31% high or 66% low, and the top frequency 3%. Across 120 crystals, r²SCAN's static permittivity was typically 4% off below 20, and 21% above. Our DFT code gives the electrons' response and force constants. A repeat uses VASP. Our own scripts take slopes where runs give only forces or Berry phases, impose symmetry and sum rules, find the modes, and apply Gonze and Lee's formulas."}, "notes": ["Our DFT code calculated the response to a field and the vibrations at Γ by perturbation theory in r²SCAN0, for the relaxed crystal. The force constants come from a coarser k-mesh than usual, and are corrected by the change that r²SCAN shows between the two."], "structure": {"cell": {"a": 5.421}, "sites": [["Cu", "3c", 0, 0.5, 0.5], ["V", "1b", 0.5, 0.5, 0.5], ["S", "4e", 0.2684, 0.2684, 0.2684]], "relaxed_in": "r²SCAN0", "starting_structure": "a measured one from the Crystallography Open Database"}, "values": {"electronic_permittivity": 5.39, "static_permittivity": 5.8, "refractive_index": 2.323, "birefringence": 0, "lowest_optical_vibration_at_Γ_in_cm⁻¹": 88, "highest_vibration_at_Γ_without_the_longitudinal_shift_in_cm⁻¹": 472, "highest_vibration_at_Γ_with_the_longitudinal_shift_in_cm⁻¹": 486}, "notes_on_the_results": {"notes": ["Electronic permittivity ε∞, with the ions held: 5.39. Well below the gap and above the vibrations, the mean gives a refractive index of 2.323.", "Born charges in e, as means over directions: Cu +0.17 (principal values −0.11, +0.30 and +0.30), V +2.11, S −0.65 (principal values −1.90, −0.03 and −0.03).", "Static permittivity, with the ions free and the cell held: 5.77. Of the 0.38 that the ions add to the mean, 0.32 comes from the vibration at 472 cm⁻¹ (kinetic energy 52% V and 47% S) and 0.04 from that at 205 cm⁻¹ (44% Cu, 31% S and 25% V). The polar vibrations' mean frequency, weighted by what each adds and taken over inverse squares, is 386 cm⁻¹.", "Optical vibrations at Γ, without the longitudinal shift, in cm⁻¹: 88 (×3), 154* (×3), 205* (×3), 269 (×3), 300* (×3), 314 (×2), 420, 472* (×3). Those marked * are infrared-active. The lowest one's kinetic energy is 85% Cu and 15% S, and the highest one's 52% V and 47% S. With the field that a long polar wave brings, the highest frequency in any direction is 486 cm⁻¹."]}, "run_times": {"this_calculation": ["Our DFT code, r²SCAN0 DFPT Γ-point phonons with their ground state (8 atoms, 54 k-points): 4.1 min on 16 vCPUs (AMD EPYC).", "Our DFT code, r²SCAN DFPT Γ-point phonons with their ground state (8 atoms, 54 k-points): 44 s on 4 vCPUs (AMD EPYC).", "Our DFT code, r²SCAN DFPT Γ-point phonons with their ground state (8 atoms, 5×5×5 k-mesh): 74 s on 16 vCPUs (AMD EPYC).", "Our DFT code, r²SCAN0 single point (8 atoms, 32 k-points): 16 s on 16 vCPUs (Intel Xeon).", "Our DFT code, r²SCAN0 DFPT permittivity and Born charges with their ground state (8 atoms, 32 k-points): 2.6 min on 16 vCPUs (AMD EPYC).", "Together these used 2.2 vCPU-hours."]}}